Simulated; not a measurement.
{"material": "Nb on ZnTe(110)", "family": "semiconductors under one contact", "design": {"semiconductor": "ZnTe", "face": "(110)", "contact": "Nb"}, "name": "Nb on ZnTe(110)", "semiconductor": "ZnTe", "semiconductor_face": "(110)", "contact": "Nb", "contact_structure": "bcc", "contact_space_group": "Im-3m", "spin": "none, so any magnetic order is left out", "terminating_element": null, "segregated_element": null, "method": "Periodic cells of alternating semiconductor and contact, each with two interfaces and its own orientation of the contact, which takes the strain. The learned potential PET-MAD chose each cell's endings and arrangement. Our DFT code then relaxed all but the semiconductor's middle in r²SCAN (PAW, 480 eV). A barrier joins r²SCAN's Fermi level to the bulk's HSE06 band edges through the electrostatic potential in that middle, with spin–orbit coupling in the valence edge. It and the interface energy are means of the cell's two interfaces. The interface energy is against the bulk semiconductor and the strained contact, whose strain energy is the learned potential's, at the chemical potentials given, which are in the middle of any range that is left free, and against the pure element for any added atoms. That with no reservoir has each cell at the potentials that favour it least, of those that the two crystals allow. A relaxation has settled once its forces are under 0.12 eV/Å and the next step promises under 0.03 eV, or once they are under 0.35 eV/Å and two steps have gained under 0.03 eV.", "check_against_measurements": {"summary": "The calculated electron barriers were compared with 84 published values, for cleanly laid metals and a few silicides on 16 semiconductors, and their difference between two semiconductors under one contact was 0.42 eV off (root mean square), or 0.38 eV without two partly finished cases. Diamond, SiC, GaN and ZnO were then set aside, as their barriers had been 0.6 to 1.2 eV off in separate checks of changing the contact, and on the other eleven it was 0.30 eV off, against 0.58 eV for predicting none, with barriers that were 0.16 eV too low on average, and nearly 0.4 eV on ZnS, ZnTe and CdTe. The difference between two contacts on one III–V crystal was worse than predicting none, and so was that between two nitrides or other such compounds on Si or Ge. On Ge, counting a later comparison, six of the seven contacts that were calculated under 0.35 eV measure 0.49 to 0.60. The ordered alloys, InAs, GaSb, AlSb, AlP, BP, BAs, BeTe, CdSe, the polar faces of CdS, compound contacts on any of these but Si and Ge, hole barriers, interface energies and the effect of changing the face are unchecked.", "properties": {"electron barrier": {"bar": "missed, with an error in a change of 0.42 eV, against a bar of 0.40 and 1.50 for predicting no change, once two partly finished cases are counted", "least_change_taken_as_resolved": "0.45 eV"}}, "failed": {"a barrier's change between two contacts on one III–V crystal": "an error in a change of 0.22 eV, against a bar of 0.40 and 0.17 for predicting no change", "a barrier's change between two nitrides or other such compounds on Si or Ge": "an error in a change of 0.36 eV, against a bar of 0.40 and 0.26 for predicting no change"}}, "notes": ["every interface is clean and at 0 K; the search lets the outer 3 to 4 Å of each crystal mix, which for a reactive metal can take up most or all of the contact, as that may be only 11 Å thick", "the search is short and can miss the lowest arrangement, and the barriers have no image lowering or band bending", "the k-mesh is shifted to leave out the zone's centre, so states at a band's very edge aren't sampled; a negative barrier means that the Fermi level lies in the band, and its size is rough", "VASP supplied the band edges' small steps from the k-mesh to the true extrema, and the spin–orbit shift"], "caution": "Some of these results are doubtful; see the notes after them.", "electron_barrier_eV": 0.93, "hole_barrier_eV": 1.03, "hse06_band_gap_eV": 1.96, "interface_energy_J_per_m2": 0.65, "interface_energy_with_no_reservoir_J_per_m2": 0.85, "values_are": "means over the cells", "cells_without_a_result": 0, "barrier_standard_error_eV": 0.11, "barrier_standard_error_is": "from the difference between a cell's two interfaces", "chemical_potentials_against_the_elements_eV": {"Zn": -0.57, "Te": -0.57, "Nb": 0.0}, "cells": [{"contact_face": "(100)", "contact_strains_percent": [6.9, 0.8], "area_angstrom2": 105.8, "formula": "Nb72Te54Zn51", "electron_barrier_eV": 0.88, "hole_barrier_eV": 1.08, "interface_energy_J_per_m2": 0.49, "rough_electron_barriers_at_the_semiconductors_upper_and_lower_faces_from_the_field_in_its_middle_eV": [1.01, 0.75], "k_mesh": [4, 4, 1], "largest_force_eV_per_angstrom": 0.069, "relaxation_settled": true, "thickest_mixed_layer_angstrom": 0.0, "contact_atoms": 72, "contact_atoms_over_3.6_angstrom_from_the_semiconductors": 36, "structure_from_the_learned_potential": {"lattice_angstrom": [[8.647, 6.115, 0.0], [-8.647, 6.115, 0.0], [-1.08, 1.48, 40.861]], "species": ["Nb", "Nb", "Nb", "Nb", "Nb", "Nb", "Nb", "Nb", "Nb", "Nb", "Nb", "Nb", "Nb", "Nb", "Nb", "Nb", "Nb", "Nb", "Nb", "Nb", "Nb", "Nb", "Nb", "Nb", "Nb", "Nb", "Nb", "Zn", "Zn", "Zn", "Zn", "Te", "Te", "Te", "Te", "Te", "Te", "Te", "Te", "Te", "Zn", "Zn", "Zn", "Zn", "Te", "Zn", "Te", "Zn", "Zn", "Te", "Te", "Zn", "Te", "Te", "Te", "Te", "Zn", "Zn", "Zn", "Zn", "Te", "Te", "Te", "Te", "Zn", "Zn", "Zn", "Zn", "Te", "Te", "Te", "Te", "Zn", "Zn", "Zn", "Zn", "Te", "Te", "Te", "Te", "Zn", "Zn", "Zn", "Zn", "Te", "Te", "Te", "Te", "Zn", "Zn", "Zn", "Zn", "Te", "Te", "Te", "Te", "Zn", "Zn", "Zn", "Zn", "Te", "Zn", "Te", "Zn", "Zn", "Te", "Zn", "Te", "Zn", "Zn", "Te", "Te", "Zn", "Te", "Te", "Zn", "Zn", "Zn", "Zn", "Zn", "Te", "Te", "Te", "Te", "Te", "Te", "Te", "Te", "Te", "Zn", "Zn", "Zn", "Nb", "Nb", "Nb", "Nb", "Nb", "Nb", "Nb", "Nb", "Nb", "Nb", "Nb", "Nb", "Nb", "Nb", "Nb", "Nb", "Nb", "Nb", "Nb", "Nb", "Nb", "Nb", "Nb", "Nb", "Nb", "Nb", "Nb", "Nb", "Nb", "Nb", "Nb", "Nb", "Nb", "Nb", "Nb", "Nb", "Nb", "Nb", "Nb", "Nb", "Nb", "Nb", "Nb", "Nb", "Nb"], "cartesian_positions_angstrom": [[-1.408, 6.23, -17.068], [-6.21, 5.547, -17.042], [-3.316, 3.504, -17.042], [1.494, 4.188, -17.071], [-4.281, 8.269, -17.074], [-0.439, 1.467, -17.043], [0.52, 8.949, -17.041], [6.29, 4.868, -17.03], [3.407, 6.906, -17.033], [1.973, 1.821, -15.492], [2.938, 9.284, -15.451], [1.01, 6.6, -15.472], [-1.876, 8.61, -15.468], [-3.826, 5.909, -15.424], [-0.881, 3.848, -15.431], [5.824, 7.276, -15.425], [0.05, 11.345, -15.365], [3.913, 4.536, -15.395], [-1.407, 6.3, -13.982], [-6.172, 5.63, -13.946], [1.521, 4.138, -13.994], [-3.28, 3.483, -13.924], [-4.311, 8.247, -13.947], [-0.368, 1.563, -13.908], [6.322, 4.881, -13.952], [0.494, 8.906, -13.879], [3.442, 6.998, -13.884], [3.918, 4.574, -12.573], [0.074, 11.374, -12.547], [-0.957, 4.043, -12.522], [-3.659, 5.773, -12.49], [2.893, 9.405, -12.423], [1.026, 6.445, -12.462], [-2.003, 8.589, -12.326], [2.002, 1.832, -12.221], [5.942, 7.247, -12.33], [0.032, 10.863, -9.815], [4.235, 4.507, -9.804], [-0.054, 4.424, -9.739], [-4.177, 4.937, -9.703], [2.118, 2.959, -9.626], [-2.116, 9.332, -9.626], [-2.266, 3.288, -9.203], [2.304, 9.555, -9.565], [2.161, 7.691, -7.686], [0.021, 6.088, -7.598], [-2.085, 7.691, -7.587], [4.217, 6.046, -7.597], [0.009, -0.001, -7.534], [6.411, 7.515, -7.505], [-6.486, 7.601, -7.504], [-4.257, 6.229, -7.431], [-4.324, 4.586, -5.405], [0.0, 10.701, -5.405], [0.0, 4.586, -5.405], [4.324, 4.586, -5.405], [-2.162, 9.172, -5.405], [2.162, 3.057, -5.405], [2.162, 9.172, -5.405], [-2.162, 3.057, -5.405], [-2.162, 7.643, -3.243], [2.162, 1.529, -3.243], [2.162, 7.643, -3.243], [-2.162, 1.529, -3.243], [-8.647, 6.115, -3.243], [4.324, 6.115, -3.243], [-4.324, 6.115, -3.243], [0.0, 6.115, -3.243], [0.0, 10.701, -1.081], [4.324, 4.586, -1.081], [-4.324, 4.586, -1.081], [0.0, 4.586, -1.081], [2.162, 3.057, -1.081], [-2.162, 3.057, -1.081], [-2.162, 9.172, -1.081], [2.162, 9.172, -1.081], [2.162, 1.529, 1.081], [-2.162, 1.529, 1.081], [-2.162, 7.643, 1.081], [2.162, 7.643, 1.081], [4.324, 6.115, 1.081], [0.0, 6.115, 1.081], [-8.647, 6.115, 1.081], [-4.324, 6.115, 1.081], [4.324, 4.586, 3.243], [0.0, 4.586, 3.243], [0.0, 10.701, 3.243], [-4.324, 4.586, 3.243], [-2.162, 3.057, 3.243], [2.162, 9.172, 3.243], [2.162, 3.057, 3.243], [-2.162, 9.172, 3.243], [-2.162, 1.529, 5.405], [2.162, 7.643, 5.405], [2.162, 1.529, 5.405], [-2.162, 7.643, 5.405], [0.0, 6.115, 5.405], [-4.324, 6.115, 5.405], [4.324, 6.115, 5.405], [0.0, 0.0, 5.405], [4.327, 4.569, 7.535], [-2.138, 9.183, 7.531], [-4.321, 4.571, 7.55], [2.182, 9.173, 7.543], [2.146, 3.04, 7.574], [-0.027, 4.589, 7.589], [-2.174, 3.018, 7.59], [0.031, 10.734, 7.626], [-4.383, 6.151, 9.643], [0.005, 6.267, 9.649], [2.287, 7.552, 9.667], [-2.255, 7.665, 9.708], [0.01, 0.079, 9.81], [6.426, 7.589, 9.808], [2.194, 1.627, 9.846], [4.332, 5.761, 9.937], [-2.967, 9.902, 11.014], [2.982, 3.802, 11.308], [-1.944, 3.379, 11.585], [2.046, 9.258, 11.602], [-0.347, 10.5, 11.771], [0.335, 4.793, 11.796], [-4.353, 4.582, 11.82], [3.137, 3.5, 14.208], [5.191, 6.216, 14.24], [2.132, 8.301, 14.25], [-2.503, 7.512, 14.289], [-7.384, 6.706, 14.347], [-1.631, 2.983, 14.36], [0.288, 5.517, 14.446], [-0.607, 10.386, 14.493], [-4.481, 4.908, 14.509], [2.756, 5.886, 15.742], [-3.094, 9.95, 15.748], [4.606, 8.561, 15.825], [-4.98, 7.31, 15.826], [0.825, 3.093, 15.83], [7.477, 6.655, 15.867], [-0.176, 7.935, 15.881], [-2.092, 5.239, 15.98], [1.776, 10.592, 15.993], [0.325, 5.555, 17.314], [5.09, 6.242, 17.335], [-0.649, 10.311, 17.338], [-4.486, 4.876, 17.362], [3.222, 3.516, 17.343], [-2.582, 7.624, 17.382], [-7.369, 6.939, 17.405], [2.244, 8.242, 17.401], [-1.612, 2.821, 17.426], [2.723, 5.913, 18.935], [-3.03, 9.99, 18.937], [-4.95, 7.28, 18.979], [0.815, 3.199, 18.972], [4.638, 8.62, 18.99], [7.524, 6.59, 18.984], [-0.152, 7.951, 18.98], [-2.08, 5.23, 19.003], [1.776, 10.673, 19.012], [-7.332, 6.968, 20.628], [3.24, 3.571, 20.588], [5.151, 6.277, 20.608], [-4.453, 4.922, 20.629], [-2.529, 7.646, 20.607], [-0.611, 10.361, 20.61], [-1.574, 2.876, 20.628], [0.355, 5.604, 20.595], [2.276, 8.316, 20.621], [1.825, 10.737, 22.192], [-4.9, 7.343, 22.177], [-2.978, 10.059, 22.16], [4.702, 8.691, 22.193], [-2.024, 5.296, 22.177], [-0.097, 8.021, 22.168], [7.584, 6.656, 22.195], [0.864, 3.264, 22.158], [2.785, 5.981, 22.169]]}, "structure_relaxed_in_r2scan": {"lattice_angstrom": [[8.647, 6.115, 0.0], [-8.647, 6.115, 0.0], [-1.04, 1.506, 40.795]], "species": ["Nb", "Nb", "Nb", "Nb", "Nb", "Nb", "Nb", "Nb", "Nb", "Nb", "Nb", "Nb", "Nb", "Nb", "Nb", "Nb", "Nb", "Nb", "Nb", "Nb", "Nb", "Nb", "Nb", "Nb", "Nb", "Nb", "Nb", "Zn", "Zn", "Zn", "Zn", "Te", "Te", "Te", "Te", "Te", "Te", "Te", "Te", "Te", "Zn", "Zn", "Zn", "Zn", "Te", "Zn", "Te", "Zn", "Zn", "Te", "Te", "Zn", "Te", "Te", "Te", "Te", "Zn", "Zn", "Zn", "Zn", "Te", "Te", "Te", "Te", "Zn", "Zn", "Zn", "Zn", "Te", "Te", "Te", "Te", "Zn", "Zn", "Zn", "Zn", "Te", "Te", "Te", "Te", "Zn", "Zn", "Zn", "Zn", "Te", "Te", "Te", "Te", "Zn", "Zn", "Zn", "Zn", "Te", "Te", "Te", "Te", "Zn", "Zn", "Zn", "Zn", "Te", "Zn", "Te", "Zn", "Zn", "Te", "Zn", "Te", "Zn", "Zn", "Te", "Te", "Zn", "Te", "Te", "Zn", "Zn", "Zn", "Zn", "Zn", "Te", "Te", "Te", "Te", "Te", "Te", "Te", "Te", "Te", "Zn", "Zn", "Zn", "Nb", "Nb", "Nb", "Nb", "Nb", "Nb", "Nb", "Nb", "Nb", "Nb", "Nb", "Nb", "Nb", "Nb", "Nb", "Nb", "Nb", "Nb", "Nb", "Nb", "Nb", "Nb", "Nb", "Nb", "Nb", "Nb", "Nb", "Nb", "Nb", "Nb", "Nb", "Nb", "Nb", "Nb", "Nb", "Nb", "Nb", "Nb", "Nb", "Nb", "Nb", "Nb", "Nb", "Nb", "Nb"], "cartesian_positions_angstrom": [[-1.4, 6.233, -17.033], [-6.207, 5.55, -16.996], [-3.318, 3.495, -16.995], [1.486, 4.179, -17.04], [-4.288, 8.27, -17.036], [-0.449, 1.468, -17.002], [0.52, 8.94, -17.031], [6.284, 4.863, -17.018], [3.405, 6.918, -17.03], [1.98, 1.824, -15.476], [2.925, 9.314, -15.459], [1.027, 6.565, -15.482], [-1.888, 8.621, -15.489], [-3.8, 5.888, -15.412], [-0.893, 3.861, -15.429], [5.851, 7.258, -15.444], [0.062, 11.326, -15.389], [3.91, 4.542, -15.427], [-1.385, 6.317, -14.009], [-6.163, 5.64, -13.952], [1.537, 4.131, -13.996], [-3.285, 3.48, -13.956], [-4.298, 8.252, -13.974], [-0.349, 1.558, -13.944], [6.34, 4.856, -13.993], [0.49, 8.904, -13.936], [3.436, 7.002, -13.951], [3.932, 4.574, -12.566], [0.085, 11.363, -12.536], [-0.988, 4.069, -12.514], [-3.607, 5.756, -12.49], [2.879, 9.429, -12.412], [1.063, 6.426, -12.448], [-1.986, 8.615, -12.312], [2.017, 1.846, -12.212], [5.944, 7.202, -12.359], [0.03, 10.878, -9.817], [4.219, 4.512, -9.816], [-0.068, 4.416, -9.74], [-4.185, 4.94, -9.698], [2.108, 2.935, -9.658], [-2.125, 9.343, -9.643], [-2.279, 3.314, -9.148], [2.293, 9.576, -9.565], [2.152, 7.695, -7.682], [0.013, 6.077, -7.634], [-2.086, 7.7, -7.582], [4.202, 6.035, -7.631], [0.012, -0.002, -7.556], [6.405, 7.508, -7.482], [-6.486, 7.608, -7.495], [-4.258, 6.229, -7.446], [-4.324, 4.586, -5.405], [0.0, 10.701, -5.405], [0.0, 4.586, -5.405], [4.324, 4.586, -5.405], [-2.162, 9.172, -5.405], [2.162, 3.057, -5.405], [2.162, 9.172, -5.405], [-2.162, 3.057, -5.405], [-2.162, 7.643, -3.243], [2.162, 1.529, -3.243], [2.162, 7.643, -3.243], [-2.162, 1.529, -3.243], [-8.647, 6.115, -3.243], [4.324, 6.115, -3.243], [-4.324, 6.115, -3.243], [0.0, 6.115, -3.243], [0.0, 10.701, -1.081], [4.324, 4.586, -1.081], [-4.324, 4.586, -1.081], [0.0, 4.586, -1.081], [2.162, 3.057, -1.081], [-2.162, 3.057, -1.081], [-2.162, 9.172, -1.081], [2.162, 9.172, -1.081], [2.162, 1.529, 1.081], [-2.162, 1.529, 1.081], [-2.162, 7.643, 1.081], [2.162, 7.643, 1.081], [4.324, 6.115, 1.081], [0.0, 6.115, 1.081], [-8.647, 6.115, 1.081], [-4.324, 6.115, 1.081], [4.324, 4.586, 3.243], [0.0, 4.586, 3.243], [0.0, 10.701, 3.243], [-4.324, 4.586, 3.243], [-2.162, 3.057, 3.243], [2.162, 9.172, 3.243], [2.162, 3.057, 3.243], [-2.162, 9.172, 3.243], [-2.162, 1.529, 5.405], [2.162, 7.643, 5.405], [2.162, 1.529, 5.405], [-2.162, 7.643, 5.405], [0.0, 6.115, 5.405], [-4.324, 6.115, 5.405], [4.324, 6.115, 5.405], [0.0, 0.0, 5.405], [4.322, 4.575, 7.531], [-2.142, 9.184, 7.544], [-4.322, 4.582, 7.549], [2.182, 9.184, 7.548], [2.14, 3.042, 7.591], [-0.034, 4.597, 7.58], [-2.178, 3.022, 7.604], [0.029, 10.744, 7.627], [-4.399, 6.154, 9.663], [-0.012, 6.276, 9.667], [2.278, 7.556, 9.655], [-2.276, 7.682, 9.713], [0.014, 0.084, 9.854], [6.431, 7.6, 9.808], [2.19, 1.649, 9.852], [4.339, 5.786, 9.935], [-2.972, 9.946, 11.013], [2.945, 3.823, 11.399], [-1.977, 3.377, 11.628], [2.037, 9.238, 11.629], [-0.379, 10.496, 11.769], [0.329, 4.796, 11.776], [-4.373, 4.602, 11.822], [3.077, 3.524, 14.223], [5.236, 6.193, 14.248], [2.14, 8.305, 14.234], [-2.498, 7.505, 14.289], [-7.372, 6.652, 14.345], [-1.624, 3.02, 14.35], [0.303, 5.481, 14.446], [-0.607, 10.384, 14.485], [-4.49, 4.879, 14.509], [2.756, 5.896, 15.781], [-3.098, 9.936, 15.765], [4.593, 8.561, 15.898], [-4.979, 7.306, 15.872], [0.813, 3.072, 15.917], [7.487, 6.655, 15.91], [-0.165, 7.923, 15.891], [-2.09, 5.232, 15.984], [1.776, 10.561, 16.003], [0.326, 5.544, 17.343], [5.115, 6.217, 17.347], [-0.659, 10.305, 17.355], [-4.483, 4.872, 17.389], [3.209, 3.517, 17.356], [-2.57, 7.607, 17.382], [-7.358, 6.888, 17.42], [2.238, 8.238, 17.408], [-1.615, 2.84, 17.436], [2.733, 5.906, 18.905], [-3.037, 9.984, 18.903], [-4.951, 7.27, 18.959], [0.813, 3.172, 18.975], [4.645, 8.604, 18.969], [7.523, 6.593, 18.97], [-0.158, 7.944, 18.94], [-2.081, 5.236, 18.989], [1.768, 10.669, 18.994], [-7.321, 6.965, 20.614], [3.247, 3.569, 20.558], [5.154, 6.282, 20.568], [-4.445, 4.93, 20.601], [-2.525, 7.643, 20.576], [-0.613, 10.369, 20.568], [-1.573, 2.882, 20.617], [0.36, 5.616, 20.561], [2.278, 8.31, 20.583], [1.839, 10.76, 22.148], [-4.882, 7.355, 22.165], [-2.959, 10.075, 22.113], [4.718, 8.706, 22.156], [-2.01, 5.306, 22.154], [-0.08, 8.037, 22.117], [7.604, 6.665, 22.169], [0.882, 3.281, 22.145], [2.798, 5.989, 22.134]]}}, {"contact_face": "(100)", "contact_strains_percent": [6.9, 0.8], "area_angstrom2": 105.8, "formula": "Nb73Te52Zn47", "electron_barrier_eV": 0.95, "hole_barrier_eV": 1.01, "interface_energy_J_per_m2": 0.6, "rough_electron_barriers_at_the_semiconductors_upper_and_lower_faces_from_the_field_in_its_middle_eV": [0.54, 1.36], "k_mesh": [4, 2, 1], "largest_force_eV_per_angstrom": 0.098, "relaxation_settled": true, "thickest_mixed_layer_angstrom": 0.2, "contact_atoms": 73, "contact_atoms_over_3.6_angstrom_from_the_semiconductors": 39, "structure_from_the_learned_potential": {"lattice_angstrom": [[4.324, 6.115, 0.0], [-12.971, 6.115, 0.0], [4.96, 1.54, 40.042]], "species": ["Nb", "Nb", "Nb", "Nb", "Nb", "Nb", "Nb", "Nb", "Nb", "Nb", "Nb", "Nb", "Nb", "Nb", "Nb", "Nb", "Nb", "Nb", "Nb", "Nb", "Nb", "Nb", "Nb", "Nb", "Nb", "Nb", "Nb", "Zn", "Zn", "Zn", "Te", "Te", "Te", "Te", "Zn", "Te", "Te", "Te", "Te", "Te", "Te", "Te", "Zn", "Zn", "Zn", "Zn", "Zn", "Zn", "Zn", "Te", "Te", "Te", "Zn", "Te", "Te", "Te", "Te", "Te", "Zn", "Zn", "Zn", "Zn", "Te", "Te", "Te", "Te", "Zn", "Zn", "Zn", "Zn", "Te", "Te", "Te", "Te", "Zn", "Zn", "Zn", "Zn", "Te", "Te", "Te", "Te", "Zn", "Zn", "Zn", "Zn", "Te", "Te", "Te", "Te", "Zn", "Zn", "Zn", "Zn", "Te", "Te", "Te", "Te", "Zn", "Zn", "Zn", "Zn", "Te", "Zn", "Te", "Zn", "Zn", "Zn", "Te", "Te", "Zn", "Zn", "Zn", "Zn", "Te", "Te", "Te", "Te", "Te", "Te", "Te", "Nb", "Te", "Te", "Zn", "Zn", "Zn", "Nb", "Nb", "Nb", "Nb", "Nb", "Nb", "Nb", "Nb", "Nb", "Nb", "Nb", "Nb", "Nb", "Nb", "Nb", "Nb", "Nb", "Nb", "Nb", "Nb", "Nb", "Nb", "Nb", "Nb", "Nb", "Nb", "Nb", "Nb", "Nb", "Nb", "Nb", "Nb", "Nb", "Nb", "Nb", "Nb", "Nb", "Nb", "Nb", "Nb", "Nb", "Nb", "Nb", "Nb", "Nb"], "cartesian_positions_angstrom": [[-8.17, 11.01, -17.886], [-4.824, 10.359, -17.893], [-2.407, 3.021, -17.821], [-5.765, 3.611, -17.84], [-5.323, 6.978, -17.812], [-8.719, 7.626, -17.81], [-1.898, 6.369, -17.788], [0.951, 2.247, -17.755], [1.438, 5.664, -17.771], [-0.952, 0.951, -16.34], [-3.354, 8.34, -16.254], [-6.863, 8.93, -16.259], [-3.815, 5.028, -16.238], [-7.256, 5.623, -16.247], [-10.665, 6.276, -16.224], [-10.236, 9.628, -16.212], [0.086, 7.787, -16.202], [-0.372, 4.366, -16.172], [-4.909, 10.296, -14.898], [-8.398, 10.913, -14.876], [-5.439, 6.953, -14.668], [-2.238, 3.126, -14.63], [-5.722, 3.599, -14.625], [-1.697, 6.46, -14.584], [-8.898, 7.599, -14.526], [1.796, 6.117, -14.509], [0.526, 1.868, -14.254], [-3.503, 8.364, -13.5], [-10.33, 9.812, -13.436], [-10.836, 5.887, -13.436], [-0.106, 4.535, -13.257], [-3.787, 5.092, -13.265], [-7.417, 5.497, -13.223], [-6.837, 9.08, -13.17], [3.998, 5.734, -12.386], [-1.99, 1.663, -12.182], [-1.382, 8.078, -12.127], [-10.478, 7.827, -11.795], [-8.621, 4.641, -9.863], [-8.675, 10.834, -9.826], [-0.01, 4.7, -9.765], [-4.308, 4.712, -9.763], [-6.42, 3.184, -9.638], [-2.167, 3.237, -9.594], [2.096, 3.255, -9.467], [-6.461, 9.541, -9.291], [-8.641, 6.035, -7.626], [-4.283, 6.099, -7.576], [-0.018, 6.105, -7.562], [-2.184, 1.535, -7.582], [-2.156, 7.658, -7.576], [-6.5, 7.616, -7.566], [-0.022, 0.056, -7.548], [-10.779, 7.618, -7.54], [-8.647, 4.586, -5.405], [-4.324, 4.586, -5.405], [-8.647, 10.701, -5.405], [0.0, 4.586, -5.405], [-6.486, 9.172, -5.405], [-6.486, 3.057, -5.405], [2.162, 3.057, -5.405], [-2.162, 3.057, -5.405], [-6.486, 7.643, -3.243], [-2.162, 7.643, -3.243], [-10.809, 7.643, -3.243], [-2.162, 1.529, -3.243], [-8.647, 6.115, -3.243], [-4.324, 6.115, -3.243], [-12.971, 6.115, -3.243], [0.0, 6.115, -3.243], [-8.647, 4.586, -1.081], [-4.324, 4.586, -1.081], [-8.647, 10.701, -1.081], [0.0, 4.586, -1.081], [-6.486, 9.172, -1.081], [-6.486, 3.057, -1.081], [-10.809, 9.172, -1.081], [-2.162, 3.057, -1.081], [-6.486, 7.643, 1.081], [-2.162, 7.643, 1.081], [-10.809, 7.643, 1.081], [-2.162, 1.529, 1.081], [-8.647, 6.115, 1.081], [-4.324, 6.115, 1.081], [-12.971, 6.115, 1.081], [0.0, 6.115, 1.081], [-8.647, 4.586, 3.243], [-4.324, 4.586, 3.243], [-8.647, 10.701, 3.243], [0.0, 4.586, 3.243], [-6.486, 9.172, 3.243], [-6.486, 3.057, 3.243], [-10.809, 9.172, 3.243], [-2.162, 3.057, 3.243], [-6.486, 7.643, 5.405], [-2.162, 7.643, 5.405], [-10.809, 7.643, 5.405], [-2.162, 1.529, 5.405], [-8.647, 6.115, 5.405], [-4.324, 6.115, 5.405], [-12.971, 6.115, 5.405], [0.0, 6.115, 5.405], [-8.662, 10.628, 7.516], [-6.437, 9.2, 7.499], [-8.601, 4.59, 7.54], [-2.121, 9.159, 7.534], [2.12, 3.016, 7.601], [-2.176, 3.028, 7.606], [-0.021, 4.564, 7.623], [-4.317, 4.593, 7.616], [0.022, 0.271, 9.254], [-8.579, 6.537, 9.23], [-4.37, 6.421, 9.493], [-0.138, 6.248, 9.629], [-6.48, 7.923, 9.764], [-2.216, 7.811, 9.767], [-2.165, 1.499, 9.869], [-10.814, 7.672, 9.906], [-0.751, 4.866, 12.419], [-4.252, 5.946, 12.61], [2.745, 4.476, 12.682], [-1.255, 1.747, 12.762], [-4.591, 2.403, 12.732], [-7.776, 6.448, 12.785], [-11.095, 7.058, 12.854], [-7.004, 9.977, 12.977], [-3.895, 9.224, 12.996], [1.143, 6.474, 14.139], [0.641, 3.09, 14.168], [-6.114, 4.433, 14.174], [-2.225, 7.124, 14.183], [-2.717, 3.833, 14.18], [-5.733, 7.791, 14.277], [-9.028, 8.514, 14.316], [-8.504, 11.959, 14.377], [-9.559, 5.098, 14.408], [-4.2, 5.779, 15.722], [-0.799, 5.16, 15.715], [2.517, 4.451, 15.801], [-3.711, 9.156, 15.783], [-4.668, 2.409, 15.765], [-7.561, 6.45, 15.819], [-1.31, 1.755, 15.804], [-10.88, 7.186, 15.853], [-7.137, 9.854, 15.869], [-2.265, 7.151, 17.332], [-6.106, 4.421, 17.355], [-2.754, 3.777, 17.344], [1.086, 6.484, 17.358], [0.616, 3.119, 17.387], [-5.625, 7.814, 17.395], [-9.002, 8.526, 17.435], [-9.467, 5.102, 17.453], [-8.508, 11.937, 17.476], [-10.921, 7.177, 19.07], [-7.061, 9.89, 19.07], [-7.531, 6.471, 19.023], [-1.301, 1.753, 19.019], [2.529, 4.471, 19.038], [-4.664, 2.401, 18.998], [-0.816, 5.136, 18.98], [-3.697, 9.181, 19.018], [-4.169, 5.788, 18.971], [0.636, 3.125, 20.6], [-8.497, 11.965, 20.639], [-8.988, 8.544, 20.573], [-2.72, 3.767, 20.561], [1.105, 6.514, 20.589], [-6.105, 4.415, 20.562], [-2.26, 7.158, 20.556], [-9.462, 5.127, 20.614], [-5.624, 7.838, 20.573]]}, "structure_relaxed_in_r2scan": {"lattice_angstrom": [[4.324, 6.115, 0.0], [-12.971, 6.115, 0.0], [4.962, 1.518, 39.987]], "species": ["Nb", "Nb", "Nb", "Nb", "Nb", "Nb", "Nb", "Nb", "Nb", "Nb", "Nb", "Nb", "Nb", "Nb", "Nb", "Nb", "Nb", "Nb", "Nb", "Nb", "Nb", "Nb", "Nb", "Nb", "Nb", "Nb", "Nb", "Zn", "Zn", "Zn", "Te", "Te", "Te", "Te", "Zn", "Te", "Te", "Te", "Te", "Te", "Te", "Te", "Zn", "Zn", "Zn", "Zn", "Zn", "Zn", "Zn", "Te", "Te", "Te", "Zn", "Te", "Te", "Te", "Te", "Te", "Zn", "Zn", "Zn", "Zn", "Te", "Te", "Te", "Te", "Zn", "Zn", "Zn", "Zn", "Te", "Te", "Te", "Te", "Zn", "Zn", "Zn", "Zn", "Te", "Te", "Te", "Te", "Zn", "Zn", "Zn", "Zn", "Te", "Te", "Te", "Te", "Zn", "Zn", "Zn", "Zn", "Te", "Te", "Te", "Te", "Zn", "Zn", "Zn", "Zn", "Te", "Zn", "Te", "Zn", "Zn", "Zn", "Te", "Te", "Zn", "Zn", "Zn", "Zn", "Te", "Te", "Te", "Te", "Te", "Te", "Te", "Nb", "Te", "Te", "Zn", "Zn", "Zn", "Nb", "Nb", "Nb", "Nb", "Nb", "Nb", "Nb", "Nb", "Nb", "Nb", "Nb", "Nb", "Nb", "Nb", "Nb", "Nb", "Nb", "Nb", "Nb", "Nb", "Nb", "Nb", "Nb", "Nb", "Nb", "Nb", "Nb", "Nb", "Nb", "Nb", "Nb", "Nb", "Nb", "Nb", "Nb", "Nb", "Nb", "Nb", "Nb", "Nb", "Nb", "Nb", "Nb", "Nb", "Nb"], "cartesian_positions_angstrom": [[-8.165, 11.008, -17.862], [-4.815, 10.356, -17.886], [-2.43, 3.004, -17.8], [-5.776, 3.592, -17.834], [-5.329, 6.964, -17.827], [-8.685, 7.63, -17.813], [-1.931, 6.368, -17.818], [0.965, 2.273, -17.761], [1.416, 5.66, -17.762], [-0.932, 0.951, -16.34], [-3.371, 8.324, -16.241], [-6.845, 8.931, -16.269], [-3.827, 5.01, -16.247], [-7.257, 5.608, -16.27], [-10.652, 6.281, -16.224], [-10.23, 9.614, -16.185], [0.059, 7.778, -16.215], [-0.384, 4.39, -16.168], [-4.926, 10.306, -14.928], [-8.406, 10.914, -14.874], [-5.442, 6.922, -14.715], [-2.23, 3.109, -14.677], [-5.756, 3.547, -14.677], [-1.735, 6.464, -14.632], [-8.867, 7.605, -14.572], [1.801, 6.102, -14.554], [0.526, 1.903, -14.246], [-3.597, 8.376, -13.425], [-10.313, 9.805, -13.395], [-10.831, 5.919, -13.443], [-0.115, 4.581, -13.247], [-3.816, 5.075, -13.283], [-7.448, 5.457, -13.235], [-6.789, 9.064, -13.176], [4.009, 5.734, -12.374], [-1.957, 1.663, -12.198], [-1.443, 8.07, -12.122], [-10.457, 7.822, -11.771], [-8.62, 4.644, -9.853], [-8.664, 10.835, -9.808], [-0.007, 4.715, -9.764], [-4.308, 4.724, -9.78], [-6.424, 3.193, -9.64], [-2.163, 3.259, -9.579], [2.1, 3.265, -9.478], [-6.459, 9.54, -9.272], [-8.644, 6.036, -7.634], [-4.276, 6.094, -7.585], [-0.018, 6.104, -7.567], [-2.181, 1.536, -7.572], [-2.153, 7.659, -7.567], [-6.495, 7.607, -7.55], [-0.015, 0.057, -7.567], [-10.778, 7.628, -7.535], [-8.647, 4.586, -5.405], [-4.324, 4.586, -5.405], [-8.647, 10.701, -5.405], [0.0, 4.586, -5.405], [-6.486, 9.172, -5.405], [-6.486, 3.057, -5.405], [2.162, 3.057, -5.405], [-2.162, 3.057, -5.405], [-6.486, 7.643, -3.243], [-2.162, 7.643, -3.243], [-10.809, 7.643, -3.243], [-2.162, 1.529, -3.243], [-8.647, 6.115, -3.243], [-4.324, 6.115, -3.243], [-12.971, 6.115, -3.243], [0.0, 6.115, -3.243], [-8.647, 4.586, -1.081], [-4.324, 4.586, -1.081], [-8.647, 10.701, -1.081], [0.0, 4.586, -1.081], [-6.486, 9.172, -1.081], [-6.486, 3.057, -1.081], [-10.809, 9.172, -1.081], [-2.162, 3.057, -1.081], [-6.486, 7.643, 1.081], [-2.162, 7.643, 1.081], [-10.809, 7.643, 1.081], [-2.162, 1.529, 1.081], [-8.647, 6.115, 1.081], [-4.324, 6.115, 1.081], [-12.971, 6.115, 1.081], [0.0, 6.115, 1.081], [-8.647, 4.586, 3.243], [-4.324, 4.586, 3.243], [-8.647, 10.701, 3.243], [0.0, 4.586, 3.243], [-6.486, 9.172, 3.243], [-6.486, 3.057, 3.243], [-10.809, 9.172, 3.243], [-2.162, 3.057, 3.243], [-6.486, 7.643, 5.405], [-2.162, 7.643, 5.405], [-10.809, 7.643, 5.405], [-2.162, 1.529, 5.405], [-8.647, 6.115, 5.405], [-4.324, 6.115, 5.405], [-12.971, 6.115, 5.405], [0.0, 6.115, 5.405], [-8.665, 10.621, 7.504], [-6.437, 9.181, 7.518], [-8.607, 4.587, 7.533], [-2.129, 9.145, 7.553], [2.123, 2.996, 7.632], [-2.164, 3.028, 7.616], [-0.01, 4.566, 7.615], [-4.316, 4.582, 7.602], [0.035, 0.257, 9.248], [-8.578, 6.54, 9.214], [-4.382, 6.452, 9.427], [-0.131, 6.318, 9.566], [-6.489, 7.924, 9.777], [-2.23, 7.826, 9.79], [-2.145, 1.514, 9.861], [-10.81, 7.658, 9.911], [-0.759, 4.853, 12.531], [-4.235, 5.984, 12.673], [2.768, 4.484, 12.669], [-1.247, 1.732, 12.772], [-4.616, 2.413, 12.74], [-7.778, 6.47, 12.794], [-11.077, 7.008, 12.832], [-6.989, 10.011, 12.972], [-3.953, 9.251, 12.99], [1.145, 6.48, 14.156], [0.659, 3.052, 14.196], [-6.123, 4.448, 14.243], [-2.22, 7.143, 14.26], [-2.722, 3.782, 14.245], [-5.734, 7.81, 14.337], [-9.031, 8.523, 14.367], [-8.513, 12.004, 14.402], [-9.556, 5.115, 14.442], [-4.19, 5.804, 15.757], [-0.8, 5.134, 15.718], [2.528, 4.451, 15.802], [-3.732, 9.19, 15.797], [-4.682, 2.411, 15.773], [-7.572, 6.462, 15.848], [-1.278, 1.75, 15.873], [-10.892, 7.185, 15.868], [-7.128, 9.882, 15.873], [-2.249, 7.157, 17.321], [-6.097, 4.439, 17.352], [-2.767, 3.78, 17.352], [1.071, 6.462, 17.347], [0.637, 3.119, 17.382], [-5.62, 7.828, 17.397], [-9.002, 8.523, 17.416], [-9.49, 5.115, 17.433], [-8.494, 11.927, 17.463], [-10.941, 7.177, 19.054], [-7.038, 9.87, 19.053], [-7.534, 6.477, 19.017], [-1.328, 1.745, 18.991], [2.504, 4.444, 19.014], [-4.673, 2.385, 18.98], [-0.829, 5.127, 18.942], [-3.683, 9.186, 18.998], [-4.161, 5.801, 18.962], [0.601, 3.106, 20.568], [-8.526, 11.936, 20.606], [-8.987, 8.529, 20.559], [-2.728, 3.757, 20.538], [1.083, 6.483, 20.549], [-6.095, 4.407, 20.538], [-2.262, 7.141, 20.526], [-9.456, 5.113, 20.61], [-5.599, 7.827, 20.551]]}}, {"contact_face": "(211)", "contact_strains_percent": [2.1, -3.1], "area_angstrom2": 105.8, "formula": "Nb81Te54Zn48", "electron_barrier_eV": 1.18, "hole_barrier_eV": 0.78, "interface_energy_J_per_m2": 0.73, "k_mesh": [4, 2, 1], "largest_force_eV_per_angstrom": 0.075, "relaxation_settled": true, "thickest_mixed_layer_angstrom": 0.2, "contact_atoms": 81, "contact_atoms_over_3.6_angstrom_from_the_semiconductors": 48, "structure_from_the_learned_potential": {"lattice_angstrom": [[4.324, 6.115, 0.0], [-12.971, 6.115, 0.0], [0.348, 2.635, 42.269]], "species": ["Nb", "Nb", "Nb", "Nb", "Nb", "Nb", "Nb", "Nb", "Nb", "Nb", "Nb", "Nb", "Nb", "Nb", "Nb", "Nb", "Nb", "Nb", "Nb", "Nb", "Nb", "Nb", "Nb", "Nb", "Zn", "Zn", "Te", "Te", "Te", "Te", "Zn", "Te", "Te", "Te", "Zn", "Te", "Te", "Te", "Te", "Zn", "Zn", "Zn", "Zn", "Zn", "Zn", "Te", "Te", "Zn", "Te", "Zn", "Te", "Te", "Te", "Te", "Te", "Zn", "Zn", "Zn", "Zn", "Te", "Te", "Te", "Te", "Zn", "Zn", "Zn", "Zn", "Te", "Te", "Te", "Te", "Zn", "Zn", "Zn", "Zn", "Te", "Te", "Te", "Te", "Zn", "Zn", "Zn", "Zn", "Te", "Te", "Te", "Te", "Zn", "Zn", "Zn", "Zn", "Te", "Te", "Te", "Te", "Zn", "Zn", "Zn", "Zn", "Te", "Zn", "Te", "Te", "Zn", "Zn", "Zn", "Te", "Zn", "Zn", "Zn", "Te", "Te", "Zn", "Te", "Te", "Te", "Zn", "Te", "Te", "Te", "Te", "Te", "Nb", "Te", "Zn", "Zn", "Zn", "Nb", "Nb", "Nb", "Nb", "Nb", "Nb", "Nb", "Nb", "Nb", "Nb", "Nb", "Nb", "Nb", "Nb", "Nb", "Nb", "Nb", "Nb", "Nb", "Nb", "Nb", "Nb", "Nb", "Nb", "Nb", "Nb", "Nb", "Nb", "Nb", "Nb", "Nb", "Nb", "Nb", "Nb", "Nb", "Nb", "Nb", "Nb", "Nb", "Nb", "Nb", "Nb", "Nb", "Nb", "Nb", "Nb", "Nb", "Nb", "Nb", "Nb", "Nb", "Nb", "Nb", "Nb", "Nb", "Nb"], "cartesian_positions_angstrom": [[-3.264, 2.104, -17.47], [-9.663, 5.212, -17.563], [2.158, 3.616, -17.523], [-6.961, 5.981, -17.534], [-4.274, 6.725, -17.479], [-8.071, 10.541, -17.554], [-0.573, 2.84, -17.468], [-1.616, 7.47, -17.442], [0.719, 5.613, -16.246], [-11.104, 7.21, -16.289], [-8.37, 7.993, -16.269], [-5.682, 8.785, -16.25], [3.471, 6.39, -16.232], [-2.993, 9.568, -16.182], [-4.64, 4.129, -16.122], [-1.918, 4.874, -16.06], [-9.813, 9.991, -14.853], [-7.074, 10.868, -14.877], [-5.915, 6.304, -14.78], [-0.632, 7.617, -14.734], [0.374, 2.988, -14.742], [-8.557, 5.614, -14.763], [-2.24, 2.14, -14.686], [-3.279, 7.078, -14.672], [-6.408, 3.713, -13.712], [-7.658, 8.452, -13.743], [-3.438, 4.419, -13.61], [-4.95, 9.291, -13.562], [-10.452, 7.394, -13.542], [1.186, 5.555, -13.499], [4.024, 6.237, -13.524], [-0.886, 2.264, -12.149], [-7.043, 6.458, -12.128], [-1.893, 7.734, -11.994], [-4.332, 6.365, -11.87], [-8.657, 10.796, -9.91], [-8.791, 4.515, -9.8], [0.09, 4.919, -9.794], [-4.257, 4.651, -9.788], [-1.92, 3.298, -9.639], [-6.536, 3.211, -9.647], [2.143, 3.508, -9.185], [-6.627, 9.423, -9.174], [-8.7, 5.995, -7.63], [-8.674, 12.193, -7.63], [-2.126, 1.598, -7.621], [-2.147, 7.681, -7.584], [-4.273, 6.117, -7.555], [-10.817, 7.608, -7.562], [0.029, 6.172, -7.525], [-6.528, 7.502, -7.498], [-8.647, 4.586, -5.405], [-4.324, 4.586, -5.405], [-8.647, 10.701, -5.405], [0.0, 4.586, -5.405], [-6.486, 9.172, -5.405], [-6.486, 3.057, -5.405], [2.162, 3.057, -5.405], [-2.162, 3.057, -5.405], [-6.486, 7.643, -3.243], [-2.162, 7.643, -3.243], [-10.809, 7.643, -3.243], [-2.162, 1.529, -3.243], [-8.647, 6.115, -3.243], [-4.324, 6.115, -3.243], [-12.971, 6.115, -3.243], [0.0, 6.115, -3.243], [-8.647, 4.586, -1.081], [-4.324, 4.586, -1.081], [-8.647, 10.701, -1.081], [0.0, 4.586, -1.081], [-6.486, 9.172, -1.081], [-6.486, 3.057, -1.081], [-10.809, 9.172, -1.081], [-2.162, 3.057, -1.081], [-6.486, 7.643, 1.081], [-2.162, 7.643, 1.081], [-10.809, 7.643, 1.081], [-2.162, 1.529, 1.081], [-8.647, 6.115, 1.081], [-4.324, 6.115, 1.081], [-12.971, 6.115, 1.081], [0.0, 6.115, 1.081], [-8.647, 4.586, 3.243], [-4.324, 4.586, 3.243], [-8.647, 10.701, 3.243], [0.0, 4.586, 3.243], [-6.486, 9.172, 3.243], [-6.486, 3.057, 3.243], [-10.809, 9.172, 3.243], [-2.162, 3.057, 3.243], [-6.486, 7.643, 5.405], [-2.162, 7.643, 5.405], [-10.809, 7.643, 5.405], [-2.162, 1.529, 5.405], [-8.647, 6.115, 5.405], [-4.324, 6.115, 5.405], [-12.971, 6.115, 5.405], [0.0, 6.115, 5.405], [0.002, 4.491, 7.504], [-6.506, 3.129, 7.513], [-4.284, 4.573, 7.534], [-8.642, 10.68, 7.575], [-6.475, 9.171, 7.599], [-2.163, 2.973, 7.624], [-10.77, 9.099, 7.62], [-8.679, 4.63, 7.63], [-0.023, 6.483, 9.111], [-4.212, 6.534, 9.222], [0.014, 0.297, 9.416], [-2.085, 7.888, 9.732], [-6.527, 7.598, 9.811], [-8.85, 6.138, 9.829], [-2.21, 1.563, 9.851], [-10.843, 7.817, 9.899], [-9.038, 4.71, 12.179], [-5.586, 8.27, 12.224], [-8.288, 10.745, 12.259], [-0.493, 3.391, 12.578], [-3.648, 6.442, 12.606], [-10.247, 7.804, 13.728], [1.607, 6.292, 13.853], [0.014, 0.839, 13.808], [-6.434, 3.649, 13.863], [-7.398, 8.532, 13.862], [-1.308, 5.323, 14.217], [-3.824, 4.425, 14.242], [-6.442, 11.17, 14.678], [-8.078, 5.883, 14.779], [-5.426, 6.74, 14.98], [-9.189, 10.499, 14.968], [1.013, 3.623, 15.072], [-1.651, 2.761, 15.192], [-2.742, 7.366, 15.188], [-0.061, 8.095, 15.321], [-4.119, 9.512, 16.301], [-12.129, 7.131, 16.374], [-9.403, 7.946, 16.406], [-6.778, 8.736, 16.415], [-5.704, 4.172, 16.545], [2.473, 6.368, 16.584], [-0.304, 5.62, 16.661], [-3.0, 4.853, 16.683], [-9.763, 5.363, 17.608], [-7.116, 6.15, 17.704], [-8.141, 10.712, 17.708], [-4.451, 6.951, 17.816], [2.119, 3.822, 17.8], [-0.6, 3.072, 17.871], [-3.35, 2.306, 17.927], [-1.748, 7.685, 17.923], [-8.488, 8.152, 19.156], [-11.192, 7.363, 19.097], [-5.805, 8.959, 19.155], [-2.065, 5.108, 19.343], [-0.918, 0.5, 19.246], [-4.787, 4.368, 19.301], [0.676, 5.856, 19.31], [-7.478, 3.613, 19.179], [-8.859, 5.596, 20.517], [-7.222, 10.94, 20.512], [-6.183, 6.379, 20.584], [-2.408, 2.523, 20.642], [-9.932, 10.148, 20.55], [-0.81, 7.89, 20.668], [0.324, 3.268, 20.594], [-3.5, 7.149, 20.63], [-4.883, 9.152, 21.946], [-7.578, 8.372, 21.918], [-6.533, 3.795, 22.012], [1.583, 6.046, 21.977], [-10.276, 7.591, 21.892], [-1.146, 5.302, 22.026], [-0.014, 0.706, 21.926], [-3.849, 4.553, 22.025], [-5.244, 6.57, 23.361], [-7.933, 5.815, 23.313], [-2.57, 7.318, 23.416], [1.223, 3.475, 23.281], [-10.623, 5.046, 23.267], [-1.496, 2.703, 23.323], [-9.014, 10.372, 23.263], [-4.221, 1.944, 23.359]]}, "structure_relaxed_in_r2scan": {"lattice_angstrom": [[4.324, 6.115, 0.0], [-12.971, 6.115, 0.0], [0.368, 2.508, 42.223]], "species": ["Nb", "Nb", "Nb", "Nb", "Nb", "Nb", "Nb", "Nb", "Nb", "Nb", "Nb", "Nb", "Nb", "Nb", "Nb", "Nb", "Nb", "Nb", "Nb", "Nb", "Nb", "Nb", "Nb", "Nb", "Zn", "Zn", "Te", "Te", "Te", "Te", "Zn", "Te", "Te", "Te", "Zn", "Te", "Te", "Te", "Te", "Zn", "Zn", "Zn", "Zn", "Zn", "Zn", "Te", "Te", "Zn", "Te", "Zn", "Te", "Te", "Te", "Te", "Te", "Zn", "Zn", "Zn", "Zn", "Te", "Te", "Te", "Te", "Zn", "Zn", "Zn", "Zn", "Te", "Te", "Te", "Te", "Zn", "Zn", "Zn", "Zn", "Te", "Te", "Te", "Te", "Zn", "Zn", "Zn", "Zn", "Te", "Te", "Te", "Te", "Zn", "Zn", "Zn", "Zn", "Te", "Te", "Te", "Te", "Zn", "Zn", "Zn", "Zn", "Te", "Zn", "Te", "Te", "Zn", "Zn", "Zn", "Te", "Zn", "Zn", "Zn", "Te", "Te", "Zn", "Te", "Te", "Te", "Zn", "Te", "Te", "Te", "Te", "Te", "Nb", "Te", "Zn", "Zn", "Zn", "Nb", "Nb", "Nb", "Nb", "Nb", "Nb", "Nb", "Nb", "Nb", "Nb", "Nb", "Nb", "Nb", "Nb", "Nb", "Nb", "Nb", "Nb", "Nb", "Nb", "Nb", "Nb", "Nb", "Nb", "Nb", "Nb", "Nb", "Nb", "Nb", "Nb", "Nb", "Nb", "Nb", "Nb", "Nb", "Nb", "Nb", "Nb", "Nb", "Nb", "Nb", "Nb", "Nb", "Nb", "Nb", "Nb", "Nb", "Nb", "Nb", "Nb", "Nb", "Nb", "Nb", "Nb", "Nb", "Nb"], "cartesian_positions_angstrom": [[-3.278, 2.133, -17.498], [-9.699, 5.214, -17.564], [2.155, 3.603, -17.573], [-6.984, 6.012, -17.496], [-4.297, 6.778, -17.47], [-8.096, 10.544, -17.568], [-0.579, 2.852, -17.524], [-1.622, 7.516, -17.429], [0.73, 5.613, -16.292], [-11.127, 7.184, -16.298], [-8.398, 7.987, -16.22], [-5.707, 8.793, -16.213], [3.468, 6.383, -16.263], [-2.998, 9.578, -16.134], [-4.629, 4.147, -16.132], [-1.883, 4.89, -16.091], [-9.772, 10.021, -14.876], [-7.045, 10.875, -14.825], [-5.917, 6.307, -14.746], [-0.656, 7.63, -14.771], [0.346, 3.0, -14.817], [-8.554, 5.591, -14.733], [-2.232, 2.12, -14.769], [-3.289, 7.073, -14.679], [-6.374, 3.726, -13.674], [-7.652, 8.47, -13.687], [-3.406, 4.399, -13.624], [-4.941, 9.275, -13.524], [-10.41, 7.437, -13.585], [1.184, 5.527, -13.521], [4.032, 6.195, -13.504], [-0.834, 2.252, -12.226], [-7.1, 6.424, -12.113], [-1.873, 7.712, -11.993], [-4.365, 6.383, -11.962], [-8.658, 10.778, -9.898], [-8.806, 4.51, -9.772], [0.101, 4.888, -9.794], [-4.272, 4.675, -9.82], [-1.951, 3.336, -9.603], [-6.545, 3.203, -9.687], [2.152, 3.483, -9.169], [-6.637, 9.41, -9.137], [-8.704, 5.991, -7.631], [-8.687, 12.177, -7.648], [-2.128, 1.594, -7.615], [-2.137, 7.687, -7.588], [-4.257, 6.106, -7.58], [-10.827, 7.593, -7.545], [0.025, 6.163, -7.539], [-6.526, 7.487, -7.473], [-8.647, 4.586, -5.405], [-4.324, 4.586, -5.405], [-8.647, 10.701, -5.405], [0.0, 4.586, -5.405], [-6.486, 9.172, -5.405], [-6.486, 3.057, -5.405], [2.162, 3.057, -5.405], [-2.162, 3.057, -5.405], [-6.486, 7.643, -3.243], [-2.162, 7.643, -3.243], [-10.809, 7.643, -3.243], [-2.162, 1.529, -3.243], [-8.647, 6.115, -3.243], [-4.324, 6.115, -3.243], [-12.971, 6.115, -3.243], [0.0, 6.115, -3.243], [-8.647, 4.586, -1.081], [-4.324, 4.586, -1.081], [-8.647, 10.701, -1.081], [0.0, 4.586, -1.081], [-6.486, 9.172, -1.081], [-6.486, 3.057, -1.081], [-10.809, 9.172, -1.081], [-2.162, 3.057, -1.081], [-6.486, 7.643, 1.081], [-2.162, 7.643, 1.081], [-10.809, 7.643, 1.081], [-2.162, 1.529, 1.081], [-8.647, 6.115, 1.081], [-4.324, 6.115, 1.081], [-12.971, 6.115, 1.081], [0.0, 6.115, 1.081], [-8.647, 4.586, 3.243], [-4.324, 4.586, 3.243], [-8.647, 10.701, 3.243], [0.0, 4.586, 3.243], [-6.486, 9.172, 3.243], [-6.486, 3.057, 3.243], [-10.809, 9.172, 3.243], [-2.162, 3.057, 3.243], [-6.486, 7.643, 5.405], [-2.162, 7.643, 5.405], [-10.809, 7.643, 5.405], [-2.162, 1.529, 5.405], [-8.647, 6.115, 5.405], [-4.324, 6.115, 5.405], [-12.971, 6.115, 5.405], [0.0, 6.115, 5.405], [0.003, 4.491, 7.493], [-6.506, 3.105, 7.532], [-4.289, 4.562, 7.52], [-8.638, 10.686, 7.568], [-6.475, 9.162, 7.609], [-2.163, 2.968, 7.633], [-10.765, 9.1, 7.617], [-8.673, 4.618, 7.628], [-0.011, 6.481, 9.097], [-4.213, 6.52, 9.201], [0.008, 0.347, 9.368], [-2.082, 7.857, 9.741], [-6.524, 7.584, 9.791], [-8.854, 6.141, 9.82], [-2.215, 1.583, 9.857], [-10.836, 7.829, 9.883], [-9.082, 4.735, 12.234], [-5.646, 8.277, 12.238], [-8.253, 10.873, 12.33], [-0.458, 3.348, 12.629], [-3.681, 6.515, 12.625], [-10.208, 7.856, 13.728], [1.553, 6.306, 13.926], [0.029, 0.866, 13.997], [-6.48, 3.699, 13.87], [-7.436, 8.519, 13.882], [-1.32, 5.392, 14.144], [-3.819, 4.456, 14.184], [-6.476, 11.204, 14.783], [-8.102, 5.924, 14.829], [-5.439, 6.769, 15.027], [-9.184, 10.489, 15.019], [1.013, 3.638, 15.134], [-1.662, 2.852, 15.213], [-2.736, 7.412, 15.202], [-0.082, 8.189, 15.341], [-4.118, 9.548, 16.335], [-12.167, 7.171, 16.493], [-9.43, 7.974, 16.444], [-6.772, 8.738, 16.427], [-5.699, 4.211, 16.556], [2.457, 6.416, 16.636], [-0.293, 5.7, 16.614], [-3.002, 4.927, 16.669], [-9.768, 5.37, 17.647], [-7.109, 6.16, 17.723], [-8.15, 10.699, 17.74], [-4.439, 6.987, 17.833], [2.088, 3.841, 17.824], [-0.643, 3.127, 17.889], [-3.352, 2.362, 17.963], [-1.728, 7.722, 17.923], [-8.498, 8.139, 19.172], [-11.225, 7.362, 19.118], [-5.804, 8.959, 19.168], [-2.084, 5.142, 19.316], [-0.95, 0.475, 19.249], [-4.782, 4.389, 19.315], [0.669, 5.867, 19.295], [-7.471, 3.625, 19.203], [-8.86, 5.584, 20.525], [-7.229, 10.886, 20.484], [-6.175, 6.362, 20.593], [-2.416, 2.509, 20.63], [-9.943, 10.095, 20.516], [-0.802, 7.888, 20.664], [0.308, 3.248, 20.549], [-3.492, 7.163, 20.636], [-4.872, 9.116, 21.962], [-7.582, 8.311, 21.93], [-6.524, 3.772, 22.024], [1.589, 5.971, 21.926], [-10.29, 7.513, 21.872], [-1.133, 5.261, 21.99], [-0.012, 0.63, 21.883], [-3.834, 4.53, 22.008], [-5.224, 6.512, 23.348], [-7.914, 5.741, 23.306], [-2.542, 7.268, 23.374], [1.238, 3.387, 23.216], [-10.622, 4.953, 23.243], [-1.481, 2.621, 23.254], [-9.004, 10.274, 23.222], [-4.187, 1.879, 23.318]]}}, {"contact_face": "(110)", "contact_strains_percent": [6.3, -0.8], "area_angstrom2": 105.8, "formula": "Nb78Te59Zn54", "electron_barrier_eV": 0.7, "hole_barrier_eV": 1.26, "interface_energy_J_per_m2": 0.77, "rough_electron_barriers_at_the_semiconductors_upper_and_lower_faces_from_the_field_in_its_middle_eV": [0.6, 0.8], "k_mesh": [4, 2, 1], "largest_force_eV_per_angstrom": 0.076, "relaxation_settled": true, "thickest_mixed_layer_angstrom": 0.0, "contact_atoms": 78, "contact_atoms_over_3.6_angstrom_from_the_semiconductors": 52, "structure_from_the_learned_potential": {"lattice_angstrom": [[4.324, 6.115, 0.0], [-12.971, 6.115, 0.0], [-2.716, -1.406, 44.825]], "species": ["Nb", "Nb", "Nb", "Nb", "Nb", "Nb", "Nb", "Nb", "Nb", "Nb", "Nb", "Nb", "Nb", "Nb", "Nb", "Nb", "Nb", "Nb", "Nb", "Nb", "Nb", "Nb", "Nb", "Nb", "Nb", "Nb", "Te", "Te", "Te", "Zn", "Zn", "Zn", "Te", "Te", "Te", "Te", "Te", "Zn", "Zn", "Zn", "Te", "Zn", "Te", "Zn", "Te", "Te", "Te", "Zn", "Zn", "Zn", "Te", "Zn", "Zn", "Zn", "Zn", "Te", "Te", "Te", "Te", "Te", "Te", "Te", "Zn", "Zn", "Zn", "Zn", "Te", "Te", "Te", "Te", "Zn", "Zn", "Zn", "Zn", "Te", "Te", "Te", "Te", "Zn", "Zn", "Zn", "Zn", "Te", "Te", "Te", "Te", "Zn", "Zn", "Zn", "Zn", "Te", "Te", "Te", "Te", "Zn", "Zn", "Zn", "Zn", "Te", "Te", "Te", "Te", "Zn", "Zn", "Zn", "Zn", "Te", "Zn", "Zn", "Zn", "Te", "Zn", "Te", "Te", "Zn", "Te", "Zn", "Te", "Zn", "Te", "Te", "Zn", "Zn", "Zn", "Te", "Zn", "Te", "Zn", "Te", "Te", "Te", "Te", "Te", "Zn", "Zn", "Zn", "Te", "Te", "Te", "Nb", "Nb", "Nb", "Nb", "Nb", "Nb", "Nb", "Nb", "Nb", "Nb", "Nb", "Nb", "Nb", "Nb", "Nb", "Nb", "Nb", "Nb", "Nb", "Nb", "Nb", "Nb", "Nb", "Nb", "Nb", "Nb", "Nb", "Nb", "Nb", "Nb", "Nb", "Nb", "Nb", "Nb", "Nb", "Nb", "Nb", "Nb", "Nb", "Nb", "Nb", "Nb", "Nb", "Nb", "Nb", "Nb", "Nb", "Nb", "Nb", "Nb", "Nb", "Nb"], "cartesian_positions_angstrom": [[-1.726, 1.287, -18.94], [-2.834, 9.224, -18.969], [-5.853, 8.85, -18.959], [-4.175, 3.645, -18.9], [-6.505, 5.981, -18.916], [-3.503, 6.41, -18.906], [-1.097, 4.13, -18.862], [-8.792, 8.367, -18.854], [1.227, 1.79, -18.854], [1.89, 4.605, -18.83], [-0.486, 6.919, -18.832], [-9.48, 5.538, -18.848], [-8.091, 11.195, -18.801], [-2.892, 2.421, -16.864], [-8.248, 4.241, -16.777], [-4.786, 7.646, -16.752], [-7.651, 7.196, -16.724], [-1.821, 7.988, -16.689], [-9.919, 9.566, -16.607], [-5.309, 4.762, -16.647], [0.744, 5.782, -16.594], [3.711, 6.33, -16.547], [-10.646, 6.775, -16.531], [0.117, 2.993, -16.529], [-2.307, 5.19, -16.523], [-6.924, 10.038, -16.514], [-4.484, 2.851, -14.656], [-3.871, 6.377, -14.534], [-8.955, 5.663, -14.529], [-1.561, 1.89, -14.474], [-6.23, 8.331, -14.454], [-11.33, 8.496, -14.35], [-8.644, 10.798, -14.321], [-0.49, 4.712, -14.25], [-2.14, 1.369, -11.914], [-6.502, 7.721, -11.88], [-10.936, 7.68, -11.85], [-8.645, 12.099, -11.83], [-8.707, 6.261, -11.847], [-0.125, 6.171, -11.822], [-2.098, 7.861, -11.819], [-4.216, 6.431, -11.606], [-8.635, 4.627, -9.78], [-2.15, 3.012, -9.772], [-4.276, 4.593, -9.75], [-0.036, 4.574, -9.739], [-8.663, 10.628, -9.69], [2.104, 3.066, -9.66], [-6.455, 9.213, -9.666], [-6.448, 3.101, -9.631], [-2.176, 1.519, -7.59], [-8.644, 6.115, -7.565], [-4.289, 6.102, -7.559], [4.304, 6.108, -7.554], [-0.014, 6.108, -7.557], [-6.463, 7.627, -7.571], [-10.823, 7.621, -7.556], [-2.157, 7.652, -7.532], [-8.647, 4.586, -5.405], [-4.324, 4.586, -5.405], [-8.647, 10.701, -5.405], [0.0, 4.586, -5.405], [-6.486, 9.172, -5.405], [-6.486, 3.057, -5.405], [2.162, 3.057, -5.405], [-2.162, 3.057, -5.405], [-6.486, 7.643, -3.243], [-2.162, 7.643, -3.243], [-10.809, 7.643, -3.243], [-2.162, 1.529, -3.243], [-8.647, 6.115, -3.243], [-4.324, 6.115, -3.243], [-12.971, 6.115, -3.243], [0.0, 6.115, -3.243], [-8.647, 4.586, -1.081], [-4.324, 4.586, -1.081], [-8.647, 10.701, -1.081], [0.0, 4.586, -1.081], [-6.486, 9.172, -1.081], [-6.486, 3.057, -1.081], [-10.809, 9.172, -1.081], [-2.162, 3.057, -1.081], [-6.486, 7.643, 1.081], [-2.162, 7.643, 1.081], [-10.809, 7.643, 1.081], [-2.162, 1.529, 1.081], [-8.647, 6.115, 1.081], [-4.324, 6.115, 1.081], [-12.971, 6.115, 1.081], [0.0, 6.115, 1.081], [-8.647, 4.586, 3.243], [-4.324, 4.586, 3.243], [-8.647, 10.701, 3.243], [0.0, 4.586, 3.243], [-6.486, 9.172, 3.243], [-6.486, 3.057, 3.243], [-10.809, 9.172, 3.243], [-2.162, 3.057, 3.243], [-6.486, 7.643, 5.405], [-2.162, 7.643, 5.405], [-10.809, 7.643, 5.405], [-2.162, 1.529, 5.405], [-8.647, 6.115, 5.405], [-4.324, 6.115, 5.405], [-12.971, 6.115, 5.405], [0.0, 6.115, 5.405], [-8.62, 4.545, 7.5], [-6.474, 9.181, 7.525], [2.142, 3.078, 7.536], [-2.137, 9.133, 7.562], [-8.653, 10.695, 7.571], [-2.162, 3.06, 7.569], [-4.328, 4.585, 7.606], [-0.008, 4.609, 7.615], [-8.66, 6.138, 9.557], [-10.828, 7.616, 9.667], [-0.049, 0.043, 9.676], [-6.485, 7.646, 9.695], [-4.327, 6.126, 9.761], [-2.131, 7.567, 9.75], [-2.169, 1.568, 9.796], [0.073, 6.07, 9.832], [-6.579, 3.413, 11.423], [-6.468, 9.575, 11.428], [-8.663, 4.839, 11.783], [-10.727, 9.108, 11.78], [-8.736, 10.792, 11.885], [-2.09, 3.081, 11.959], [-4.302, 4.552, 11.974], [0.133, 4.53, 12.042], [-10.248, 8.304, 14.485], [-2.214, 2.099, 14.522], [-6.66, 6.904, 14.565], [-4.445, 4.769, 14.656], [-9.351, 11.174, 14.612], [0.797, 5.08, 14.669], [-6.512, 11.036, 14.764], [-1.755, 6.443, 14.886], [-3.48, 9.454, 14.861], [-8.54, 7.404, 16.666], [2.048, 3.714, 16.714], [-6.179, 5.076, 16.769], [2.762, 6.535, 16.739], [-11.615, 6.933, 16.705], [-3.872, 2.761, 16.804], [-0.863, 3.236, 16.791], [-5.422, 7.949, 16.828], [-9.136, 4.644, 16.925], [-8.004, 10.17, 16.936], [-2.414, 8.28, 17.025], [-3.267, 5.456, 17.09], [-0.107, 6.025, 17.103], [0.289, 2.008, 19.039], [-9.725, 8.563, 19.033], [-7.355, 6.259, 19.058], [-2.652, 1.573, 19.108], [-9.044, 11.412, 19.078], [-10.409, 5.8, 19.064], [-5.016, 3.894, 19.17], [-6.699, 9.062, 19.072], [-1.991, 4.334, 19.168], [-4.377, 6.725, 19.166], [1.013, 4.813, 19.178], [-3.675, 9.563, 19.176], [-1.321, 7.168, 19.264], [-8.533, 7.414, 21.331], [-7.862, 10.224, 21.356], [2.142, 3.633, 21.365], [-11.516, 6.937, 21.343], [2.82, 6.471, 21.375], [-0.164, 5.998, 21.447], [-3.186, 5.524, 21.425], [-0.837, 3.174, 21.386], [-3.826, 2.708, 21.424], [-2.523, 8.359, 21.428], [-5.539, 7.903, 21.356], [-6.198, 5.079, 21.39], [-9.201, 4.612, 21.366], [-9.685, 8.599, 23.665], [-9.003, 11.412, 23.675], [1.006, 4.821, 23.698], [0.32, 2.002, 23.694], [-2.662, 1.547, 23.69], [-1.356, 7.183, 23.672], [-4.363, 6.683, 23.664], [-2.002, 4.36, 23.715], [-5.018, 3.88, 23.69], [-3.72, 9.528, 23.671], [-6.716, 9.065, 23.637], [-7.369, 6.231, 23.62], [-10.363, 5.77, 23.653]]}, "structure_relaxed_in_r2scan": {"lattice_angstrom": [[4.324, 6.115, 0.0], [-12.971, 6.115, 0.0], [-2.744, -1.392, 44.692]], "species": ["Nb", "Nb", "Nb", "Nb", "Nb", "Nb", "Nb", "Nb", "Nb", "Nb", "Nb", "Nb", "Nb", "Nb", "Nb", "Nb", "Nb", "Nb", "Nb", "Nb", "Nb", "Nb", "Nb", "Nb", "Nb", "Nb", "Te", "Te", "Te", "Zn", "Zn", "Zn", "Te", "Te", "Te", "Te", "Te", "Zn", "Zn", "Zn", "Te", "Zn", "Te", "Zn", "Te", "Te", "Te", "Zn", "Zn", "Zn", "Te", "Zn", "Zn", "Zn", "Zn", "Te", "Te", "Te", "Te", "Te", "Te", "Te", "Zn", "Zn", "Zn", "Zn", "Te", "Te", "Te", "Te", "Zn", "Zn", "Zn", "Zn", "Te", "Te", "Te", "Te", "Zn", "Zn", "Zn", "Zn", "Te", "Te", "Te", "Te", "Zn", "Zn", "Zn", "Zn", "Te", "Te", "Te", "Te", "Zn", "Zn", "Zn", "Zn", "Te", "Te", "Te", "Te", "Zn", "Zn", "Zn", "Zn", "Te", "Zn", "Zn", "Zn", "Te", "Zn", "Te", "Te", "Zn", "Te", "Zn", "Te", "Zn", "Te", "Te", "Zn", "Zn", "Zn", "Te", "Zn", "Te", "Zn", "Te", "Te", "Te", "Te", "Te", "Zn", "Zn", "Zn", "Te", "Te", "Te", "Nb", "Nb", "Nb", "Nb", "Nb", "Nb", "Nb", "Nb", "Nb", "Nb", "Nb", "Nb", "Nb", "Nb", "Nb", "Nb", "Nb", "Nb", "Nb", "Nb", "Nb", "Nb", "Nb", "Nb", "Nb", "Nb", "Nb", "Nb", "Nb", "Nb", "Nb", "Nb", "Nb", "Nb", "Nb", "Nb", "Nb", "Nb", "Nb", "Nb", "Nb", "Nb", "Nb", "Nb", "Nb", "Nb", "Nb", "Nb", "Nb", "Nb", "Nb", "Nb"], "cartesian_positions_angstrom": [[-1.692, 1.306, -18.887], [-2.821, 9.215, -18.951], [-5.834, 8.852, -18.944], [-4.143, 3.648, -18.864], [-6.49, 5.982, -18.887], [-3.475, 6.408, -18.895], [-1.081, 4.128, -18.825], [-8.773, 8.353, -18.836], [1.242, 1.801, -18.843], [1.913, 4.616, -18.81], [-0.444, 6.927, -18.794], [-9.45, 5.531, -18.863], [-8.075, 11.201, -18.778], [-2.893, 2.41, -16.802], [-8.213, 4.222, -16.796], [-4.795, 7.676, -16.791], [-7.686, 7.229, -16.695], [-1.832, 8.035, -16.628], [-9.921, 9.562, -16.566], [-5.336, 4.791, -16.645], [0.823, 5.789, -16.594], [3.736, 6.341, -16.497], [-10.657, 6.832, -16.593], [0.091, 2.977, -16.513], [-2.277, 5.19, -16.568], [-6.935, 10.063, -16.512], [-4.499, 2.926, -14.621], [-3.796, 6.432, -14.593], [-9.119, 5.558, -14.573], [-1.499, 1.933, -14.438], [-6.223, 8.363, -14.483], [-11.356, 8.482, -14.355], [-8.704, 10.722, -14.27], [-0.449, 4.752, -14.261], [-2.147, 1.392, -11.91], [-6.519, 7.69, -11.925], [-10.959, 7.672, -11.861], [-8.667, 12.092, -11.854], [-8.745, 6.248, -11.918], [-0.134, 6.207, -11.847], [-2.131, 7.87, -11.812], [-4.239, 6.437, -11.592], [-8.658, 4.625, -9.799], [-2.15, 3.007, -9.787], [-4.288, 4.586, -9.738], [-0.044, 4.587, -9.748], [-8.673, 10.619, -9.694], [2.087, 3.06, -9.691], [-6.47, 9.186, -9.714], [-6.468, 3.098, -9.634], [-2.177, 1.524, -7.582], [-8.658, 6.111, -7.595], [-4.3, 6.106, -7.574], [4.299, 6.104, -7.576], [-0.016, 6.11, -7.578], [-6.474, 7.629, -7.574], [-10.832, 7.627, -7.555], [-2.162, 7.655, -7.521], [-8.647, 4.586, -5.405], [-4.324, 4.586, -5.405], [-8.647, 10.701, -5.405], [0.0, 4.586, -5.405], [-6.486, 9.172, -5.405], [-6.486, 3.057, -5.405], [2.162, 3.057, -5.405], [-2.162, 3.057, -5.405], [-6.486, 7.643, -3.243], [-2.162, 7.643, -3.243], [-10.809, 7.643, -3.243], [-2.162, 1.529, -3.243], [-8.647, 6.115, -3.243], [-4.324, 6.115, -3.243], [-12.971, 6.115, -3.243], [0.0, 6.115, -3.243], [-8.647, 4.586, -1.081], [-4.324, 4.586, -1.081], [-8.647, 10.701, -1.081], [0.0, 4.586, -1.081], [-6.486, 9.172, -1.081], [-6.486, 3.057, -1.081], [-10.809, 9.172, -1.081], [-2.162, 3.057, -1.081], [-6.486, 7.643, 1.081], [-2.162, 7.643, 1.081], [-10.809, 7.643, 1.081], [-2.162, 1.529, 1.081], [-8.647, 6.115, 1.081], [-4.324, 6.115, 1.081], [-12.971, 6.115, 1.081], [0.0, 6.115, 1.081], [-8.647, 4.586, 3.243], [-4.324, 4.586, 3.243], [-8.647, 10.701, 3.243], [0.0, 4.586, 3.243], [-6.486, 9.172, 3.243], [-6.486, 3.057, 3.243], [-10.809, 9.172, 3.243], [-2.162, 3.057, 3.243], [-6.486, 7.643, 5.405], [-2.162, 7.643, 5.405], [-10.809, 7.643, 5.405], [-2.162, 1.529, 5.405], [-8.647, 6.115, 5.405], [-4.324, 6.115, 5.405], [-12.971, 6.115, 5.405], [0.0, 6.115, 5.405], [-8.615, 4.548, 7.498], [-6.474, 9.181, 7.54], [2.136, 3.082, 7.55], [-2.13, 9.125, 7.583], [-8.653, 10.699, 7.562], [-2.166, 3.06, 7.59], [-4.329, 4.595, 7.61], [-0.008, 4.616, 7.616], [-8.669, 6.128, 9.573], [-10.832, 7.614, 9.666], [-0.06, 0.029, 9.695], [-6.491, 7.65, 9.694], [-4.333, 6.12, 9.802], [-2.125, 7.557, 9.755], [-2.166, 1.584, 9.811], [0.097, 6.053, 9.872], [-6.584, 3.416, 11.417], [-6.484, 9.597, 11.418], [-8.667, 4.843, 11.795], [-10.721, 9.118, 11.79], [-8.74, 10.807, 11.894], [-2.094, 3.094, 12.015], [-4.32, 4.562, 11.992], [0.136, 4.525, 12.065], [-10.188, 8.302, 14.56], [-2.236, 2.083, 14.552], [-6.684, 6.946, 14.602], [-4.433, 4.821, 14.664], [-9.379, 11.158, 14.666], [0.799, 5.039, 14.693], [-6.556, 11.032, 14.775], [-1.756, 6.469, 14.851], [-3.46, 9.484, 14.876], [-8.528, 7.377, 16.746], [2.009, 3.706, 16.777], [-6.169, 5.093, 16.787], [2.739, 6.5, 16.778], [-11.648, 6.928, 16.746], [-3.874, 2.776, 16.821], [-0.846, 3.188, 16.818], [-5.36, 7.926, 16.842], [-9.149, 4.66, 16.921], [-7.994, 10.139, 16.953], [-2.378, 8.291, 17.033], [-3.278, 5.487, 17.052], [-0.136, 5.968, 17.084], [0.285, 1.989, 19.065], [-9.736, 8.546, 19.054], [-7.338, 6.25, 19.09], [-2.67, 1.554, 19.097], [-9.062, 11.379, 19.088], [-10.407, 5.785, 19.053], [-5.021, 3.89, 19.177], [-6.69, 9.06, 19.064], [-2.0, 4.359, 19.153], [-4.347, 6.734, 19.177], [0.994, 4.81, 19.171], [-3.673, 9.575, 19.169], [-1.338, 7.179, 19.244], [-8.522, 7.41, 21.278], [-7.868, 10.222, 21.327], [2.121, 3.641, 21.351], [-11.514, 6.939, 21.301], [2.823, 6.488, 21.326], [-0.161, 6.016, 21.396], [-3.184, 5.52, 21.397], [-0.854, 3.193, 21.365], [-3.816, 2.716, 21.391], [-2.514, 8.364, 21.413], [-5.532, 7.9, 21.312], [-6.192, 5.072, 21.35], [-9.198, 4.614, 21.313], [-9.671, 8.593, 23.585], [-8.994, 11.412, 23.579], [1.017, 4.842, 23.63], [0.339, 2.019, 23.639], [-2.656, 1.565, 23.634], [-1.364, 7.193, 23.619], [-4.364, 6.69, 23.598], [-1.991, 4.373, 23.64], [-5.024, 3.892, 23.623], [-3.719, 9.514, 23.598], [-6.7, 9.061, 23.548], [-7.372, 6.223, 23.53], [-10.357, 5.767, 23.547]]}}], "notes_on_the_results": {"notes": ["in cells 2, 3 and 4 the two interfaces together are rich in the semiconductor's anions, as the search could choose among a face's endings and add atoms; a real contact with fewer to draw on could have another barrier", "the search could add or remove atoms at the chemical potentials given, as if from a reservoir, and the interface energy includes what that gained; had the two crystals been their only source, with pure elements left over, the same cells would give 0.85 J/m², or less if those elements reacted in turn", "the calculated gap is 0.2 to 0.4 eV narrower than the measured one"]}, "run_times": ["structure search with the learned potential PET-MAD, 6 runs (94 to 191 atoms): 514 to 1,171 s each on 16 vCPUs (AMD EPYC, Intel Xeon).", "r²SCAN relaxation in our DFT code, 4 runs (172 to 191 atoms): 146 to 341 s each on 60 vCPUs (AMD EPYC, Intel Xeon).", "r²SCAN single point in our DFT code (177 atoms): 1,958 s on 60 vCPUs (AMD EPYC).", "r²SCAN single point in our DFT code, 3 runs (172 to 191 atoms): 202 to 257 s each on 60 vCPUs (Intel Xeon)."]}